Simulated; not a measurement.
{"formula": "Ca2CdSb2", "space_group": "Pnma", "property": "Bader charges", "method": {"name": "r²SCAN+rVV10, with Bader's analysis of the density", "program": "our DFT code", "known_error": "In our tests on over 100 crystals, our DFT code's and VASP's mean charges of an element differed by 0.01 e in the median, and by about 0.3 e at most, in perchlorates, where our DFT code's match a calculation with all the electrons."}, "notes": ["Sites are numbered by element in the order of the structure's list, and are given only where an element's atoms differ by 0.05 e or more.", "A Bader charge is not an oxidation state: in a salt it's usually smaller, and in an alloy it also counts how the atoms share the space.", "Our own script averages the atoms' charges, and gives any maximum of the density on a bond between two like atoms of a non-metal or metalloid to those atoms.", "The values leave out spin–orbit coupling.", "The remaining notes are on the crystal's structure and ground state.", "Without spin–orbit coupling, a narrow gap in r²SCAN+rVV10 of a compound of Sb, Te, Hg or Tl can be too wide as well as too narrow.", "With spin–orbit coupling a gap in r²SCAN+rVV10 is usually too narrow, so it needn't be nearer the real one than the gap without."], "caution": "The crystal's structure or ground state is in some doubt; see the notes after the results.", "values": {"mean_charges_e": {"Ca": 1.41, "Cd": 0.09, "Sb": -1.46}, "charges_of_unlike_sites_e": {"Ca1": 1.38, "Ca2": 1.44, "Sb1": -1.38, "Sb2": -1.53}, "mean_basin_volumes_Å3": {"Ca": 15.4, "Cd": 24.3, "Sb": 45.7}}, "structure": {"cell": {"a": 7.263, "b": 4.609, "c": 17.493}, "sites": [["Ca", "4c", 0.0365, 0.25, 0.2273], ["Ca", "4c", 0.2242, 0.25, 0.4466], ["Cd", "4c", 0.1359, 0.25, 0.6513], ["Sb", "4c", 0.2455, 0.25, 0.071], ["Sb", "4c", 0.2436, 0.25, 0.8166]], "relaxed_in": "r²SCAN+rVV10", "starting_structure": "a measured one from the Crystallography Open Database"}, "ground_state": {"method": "r²SCAN+rVV10", "program": "our DFT code", "energy_above_hull_meV_per_atom": 0, "magnetic_order": "none"}, "notes_on_the_results": {"notes": ["The remaining notes are on the crystal's structure and ground state.", "The ground state's band edges weren't searched for again with spin–orbit coupling, so its gap with that may be too wide."]}, "run_times": {"this_property": ["Our DFT code, r²SCAN+rVV10 single point with Bader charges (20 atoms, 80 k-points): 28 s on 16 vCPUs (AMD EPYC)."]}}